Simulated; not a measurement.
{"material": "amorphous WO₃", "defect": "Mo in place of W", "method": "These results are calculated by density functional theory, in the hybrid HSE06 unless a key names another functional. The film is modelled by 6 periodic cells, with no surface, which were chosen from 7 for a low energy and a wide gap. First the learned potential PET-MAD-S 1.6 quenched them from the melt at about 70 K/ps, with springs to keep hot anions from pairing. r²SCAN then aged each by keeping whichever of over 100 local disturbances lowered it, and r²SCAN+rVV10 relaxed it to zero stress. Plain r²SCAN then relaxed its atoms once more. Each site is a random W atom of a cell. The film only relaxes about the defect, and isn't melted or annealed with it, so an impurity that was there during growth may be bonded otherwise. Our plane-wave PAW DFT code relaxed each charge at fixed volume and spin, first in r²SCAN (500 eV) from distorted starts and from the neighbouring charges' structures, and then in HSE06 (450 eV) from the best of those, at Γ. Spin–orbit coupling and zero-point motion are left out. Charged cells have Kumagai and Oba's correction, and vertical levels that of Gake et al., both in our own code, with the film's dielectric constants from perturbation theory in r²SCAN, at Γ in one to three of its cells.", "known_error": "In our tests, mostly on vacancies, H and main-group guests in oxides and nitrides, a site's thermodynamic level in HSE06 moved by 0.05 eV in VASP at the same structures (root mean square), by 0.2 in a cell four times as large, and by 0.2 with 60% more starts, which moved a mean of six sites by 0.1. Most hardly moved, and a few by 1 eV or more. Those starts moved HSE06's vertical levels by 0.4 eV, and formation energies in both HSE06 and r²SCAN by 0.2, apart from two sites in Si₃N₄. Where we compared them, HSE06's gaps of such cells lay from about 1.5 eV under measured ones (SiO₂ and AlN) to about 1 over (Nb₂O₅), so whether a level near an edge is in a real film's gap isn't settled.", "check_against_measurements": "In HSE06, eleven vertical levels in amorphous oxides were 0.9 eV from measured absorption, photoemission and detrapping energies (root mean square), which misses our bar of 0.6, though an absorption also has the attraction that these leave out. The error in a change was 1.2 eV, against 2.1 for predicting none. HSE06's thermodynamic levels in two silicate glasses failed against redox potentials in melts: under 80% of pairs were in order, and changes were worse than predicting none. A melt compensates each charge and these cells don't, and the errors follow the defect's charge, by about 1 eV for each unit.", "definitions": "A level is the Fermi level at which two relaxed charges are equal in energy, whatever barrier lies between them. A vertical level keeps the atoms of its first charge, and has no attraction between electron and hole. Each method's edges are its own highest filled and lowest empty levels of the same cell with nothing added. They can be tail states, and they and the film's own traps can lie on the miscoordinated atoms that a fast quench leaves. U is the level at which a charge gains an electron less that at which it loses one. It is given only at sites where every carrier is on or beside the defect, and the spin on the Mo changes in both steps with no bond between anions made or broken, so its mean needn't be the difference of the mean levels. A carrier counts as spread if under about half of it lies in a sphere of 15 atoms' volume. So small a cell can't hold a shallow, hydrogen-like state. A state with no unpaired electron is spin-restricted. Each method has its own state of each charge, which is the lowest that it found, except that one with a spread carrier has to be 0.7 eV lower to count, and one with a carrier trapped elsewhere 0.5 eV. Charges that weren't tried can be lower, as the film itself can trap further carriers. A bond is any contact within 0.45 Å of the covalent radii's sum that no third atom bridges at over 80°. Formation energies have the Fermi level at the method's own valence edge, and exchange atoms with bcc Mo and bcc W. They leave out what the glass itself gained, where undoing the defect shows a gain. If the Mo held all the change, its formal valence would be the charge plus 6. An atom's spin or share is that in its Voronoi cell.", "charges_tried": ["+1", "0", "−1", "−2", "−3"], "site": "5 of 6", "place_angstrom": [8.14, 7.74, 6.88], "bonds_of_the_W_that_was_there_in_r2scan": "O at 1.69, O at 1.82, O at 1.95, O at 1.96, O at 1.96, O at 2.44 Å", "the_host_cells_atoms_by_number_of_bonds_in_r2scan": {"O": {"1": 19, "2": 59, "3": 2, "4": 1}, "W": {"4": 2, "5": 11, "6": 14}}, "structure_before_relaxing_made_from_the_r2scan_host": {"lattice_angstrom": [[13.374, -1.443, -0.63], [-1.447, 11.248, -0.849], [-0.595, -0.816, 14.211]], "positions_angstrom": {"O1": [7.93, -0.95, 10.58], "O2": [1.66, 8.28, 4.82], "O3": [2.89, 4.2, 7.18], "O4": [11.06, 7.32, 10.98], "O5": [3.67, 4.47, -1.03], "O6": [5.8, 1.0, 13.65], "O7": [8.21, 0.71, 8.37], "O8": [-0.3, 8.32, -0.33], "O9": [2.09, 5.77, 5.51], "O10": [-0.54, 13.14, 4.36], "O11": [12.19, 4.43, -0.32], "O12": [3.42, 1.21, 6.12], "O13": [3.46, 5.69, 9.43], "O14": [5.84, 3.75, 13.63], "O15": [7.84, 7.04, 8.69], "O16": [6.9, 5.35, 4.56], "O17": [5.08, 8.54, 5.08], "O18": [1.64, 6.69, -0.65], "O19": [-0.4, 6.8, 5.9], "O20": [3.27, 6.13, 12.15], "O21": [5.88, 5.68, 10.24], "O22": [7.92, 1.1, 1.67], "O23": [0.51, 3.39, 12.7], "O24": [0.62, 9.84, 10.34], "O25": [-3.66, 6.85, 10.05], "O26": [6.2, 7.37, 2.68], "O27": [7.21, 4.53, 8.21], "O28": [2.78, 0.08, 9.19], "O29": [3.03, 1.44, 2.77], "O30": [1.18, 8.39, 12.4], "O31": [1.45, 4.8, 10.67], "O32": [3.33, 8.43, 0.15], "O33": [3.04, 2.9, 9.39], "O34": [4.44, 5.93, 4.45], "O35": [-1.07, 6.34, 11.54], "O36": [5.82, 9.74, 0.2], "O37": [1.35, 10.52, 0.43], "O38": [5.23, 7.59, 11.85], "O39": [3.17, 3.33, 4.43], "O40": [10.3, -0.29, 13.79], "O41": [6.89, 9.04, 7.17], "O42": [3.28, 7.71, 6.97], "O43": [6.28, 10.46, 12.46], "O44": [9.88, 5.69, 12.91], "O45": [1.31, 8.28, 1.88], "O46": [0.8, 8.83, 7.28], "O47": [7.24, 1.49, 10.84], "O48": [0.71, 10.76, 3.5], "O49": [3.08, -0.27, 13.44], "O50": [-1.12, 8.32, 9.1], "O51": [8.71, 9.03, 11.07], "O52": [9.65, 8.48, 6.99], "O53": [9.69, 0.83, 11.44], "O54": [10.35, 3.34, 11.51], "O55": [5.14, 7.86, 8.94], "O56": [5.92, 6.74, 6.68], "O57": [3.69, 9.47, 12.51], "O58": [5.3, 1.23, 9.15], "O59": [9.88, 8.29, 13.41], "O60": [4.44, -0.23, 11.14], "O61": [8.25, 2.56, 13.21], "O62": [5.25, 0.45, 1.33], "O63": [0.55, 3.44, 8.47], "O64": [4.39, 2.77, 0.71], "O65": [1.24, 6.07, 7.99], "O66": [1.91, 1.93, 0.27], "O67": [0.2, -0.36, 9.06], "O68": [4.63, 2.32, 11.52], "O69": [2.16, 1.4, 11.48], "O70": [-0.5, 0.79, 12.27], "O71": [8.54, 5.88, 6.47], "O72": [5.73, 7.0, 0.08], "O73": [8.07, 6.54, 11.33], "O74": [2.95, 8.22, 10.38], "O75": [3.34, 9.81, 3.1], "O76": [7.71, 7.84, 4.97], "O77": [8.01, 3.16, 5.9], "O78": [7.95, 3.98, 10.74], "O79": [5.28, 4.11, 6.17], "O80": [11.86, 4.17, 8.28], "O81": [4.6, 10.06, 7.61], "W82": [3.67, 4.66, 5.5], "W83": [8.65, 2.47, 11.57], "W84": [4.74, 2.51, 13.33], "W85": [-2.12, 6.05, 13.2], "W86": [4.94, 8.34, 6.91], "W87": [11.49, 5.44, 9.33], "W88": [2.47, 1.43, 4.72], "W89": [1.18, 7.13, 6.41], "W90": [7.0, 0.33, 0.49], "W91": [0.9, 1.63, 12.73], "W92": [4.37, 6.98, 10.23], "W93": [9.6, 7.51, 11.92], "W94": [9.35, -0.67, 12.45], "W95": [2.31, 9.73, 11.35], "W96": [3.53, 1.15, 1.07], "W97": [1.75, 9.27, 3.33], "W98": [6.15, 7.06, 4.34], "W99": [7.21, 4.58, 6.31], "W100": [3.75, 1.37, 10.01], "W101": [1.88, 4.44, 8.73], "W102": [7.6, 5.56, 9.77], "W103": [1.95, 4.88, 12.42], "W104": [5.0, 8.32, -0.67], "W105": [-0.01, 9.82, 8.62], "W106": [1.42, 8.78, -0.11], "W107": [7.07, 0.12, 9.47], "Mo108": [8.14, 7.74, 6.88]}}, "gap_in_hse06_ev": 3.59, "gap_in_r2scan_ev": 2.62, "levels": [{"charges": "+1/0", "above_valence_edge_in_hse06_ev": 1.04, "below_conduction_edge_in_hse06_ev": 2.55, "above_valence_edge_in_r2scan_ev": 0.26, "notes_on_hse06": ["Here the spin changes on the atoms beside the Mo, and hardly on the Mo itself."]}, {"charges": "0/−1", "above_valence_edge_in_hse06_ev": 3.15, "below_conduction_edge_in_hse06_ev": 0.44, "above_valence_edge_in_r2scan_ev": 2.49, "notes_on_hse06": ["Here a carrier lies mainly on the film's atoms beyond the defect's first neighbours at charge −1, in a trap that the film has anyway or that the defect made."]}, {"charges": "−1/−2", "above_valence_edge_in_hse06_ev": 3.29, "below_conduction_edge_in_hse06_ev": 0.3, "above_valence_edge_in_r2scan_ev": 2.58, "notes_on_hse06": ["Here a carrier lies mainly on the film's atoms beyond the defect's first neighbours at charge −1 and −2, in a trap that the film has anyway or that the defect made."]}, {"charges": "−2/−3", "above_valence_edge_in_hse06_ev": 3.59, "below_conduction_edge_in_hse06_ev": 0.0, "above_valence_edge_in_r2scan_ev": 2.82, "notes_on_hse06": ["Here it lies above the conduction edge, so charge −3 is at best metastable.", "Here a carrier lies mainly on the film's atoms beyond the defect's first neighbours at charge −2 and −3, in a trap that the film has anyway or that the defect made."]}], "vertical_levels": [{"from_charge": "+1", "to_charge": "0", "above_valence_edge_in_hse06_ev": 2.8, "below_conduction_edge_in_hse06_ev": 0.79}], "gained_by_the_glass_itself_in_hse06_ev": 0.13, "states_in_hse06": [{"charge": "+1", "unpaired_electrons": 1, "carriers": "on or beside the defect", "lowest_of_the_charges_tried_at_fermi_levels": "below 1.04 eV", "formation_energy_in_r2scan_ev": 0.44, "correction_included_in_hse06_ev": 0.03, "bonds_of_the_added_Mo": "O at 1.65, O at 1.75, O at 1.92, O at 1.92, O at 2.13, O at 2.50 Å", "atoms_with_most_spin": [{"atom": "O71", "spin": 0.87, "from_the_added_atom_angstrom": 2.1, "bonds": "W at 2.02, Mo at 2.13 Å"}], "other_minima": [{"uncorrected_energy_over_this_in_hse06_ev": 0.11, "unpaired_electrons": 1}], "unpaired_electrons_tried_in_either_method": [1], "starts": {"HSE06": 4, "r²SCAN": 9}, "largest_force_ev_per_angstrom": 0.044, "relaxed_positions_of_atoms_that_moved_over_0.15_angstrom": {"O1": [7.82, -0.86, 10.3], "O2": [1.44, 8.15, 4.76], "O3": [3.15, 4.31, 7.28], "O4": [10.68, 8.33, 13.15], "O5": [3.55, 4.37, -1.03], "O6": [5.73, 1.03, 13.84], "O7": [8.29, 0.74, 8.12], "O10": [-0.7, 13.1, 4.32], "O12": [3.18, 1.12, 6.16], "O13": [3.78, 5.68, 9.59], "O14": [5.62, 3.77, 13.78], "O15": [8.27, 7.17, 8.33], "O17": [5.15, 8.5, 4.87], "O19": [-0.37, 6.6, 6.12], "O20": [3.28, 6.08, 12.37], "O21": [6.35, 6.18, 10.05], "O22": [7.65, 1.11, 2.02], "O25": [-3.43, 6.71, 9.64], "O26": [6.15, 7.16, 2.58], "O27": [7.43, 4.7, 8.04], "O29": [2.83, 1.41, 2.76], "O35": [-1.21, 6.45, 11.56], "O40": [10.42, 0.12, 14.22], "O41": [7.0, 9.15, 6.87], "O42": [3.33, 7.79, 6.74], "O43": [6.32, 10.72, 12.82], "O44": [9.83, 5.74, 13.09], "O47": [7.31, 1.69, 10.49], "O48": [0.56, 10.71, 3.48], "O50": [-0.87, 8.08, 9.08], "O51": [8.56, 9.22, 11.66], "O52": [9.68, 8.72, 6.47], "O53": [9.52, 0.92, 11.71], "O55": [5.15, 8.02, 8.73], "O56": [6.0, 6.82, 6.54], "O59": [8.1, 7.76, 13.95], "O61": [7.92, 2.82, 12.97], "O62": [5.08, 0.44, 1.4], "O63": [0.78, 3.51, 8.36], "O64": [4.22, 2.73, 0.75], "O65": [1.5, 6.14, 8.06], "O66": [1.81, 1.86, 0.19], "O67": [0.13, -0.62, 9.19], "O70": [-0.61, 0.87, 12.19], "O71": [8.64, 5.89, 6.23], "O73": [8.83, 6.76, 10.93], "O75": [3.18, 9.77, 3.23], "O76": [7.77, 7.78, 4.71], "O78": [8.08, 4.21, 10.55], "O80": [12.2, 3.8, 8.34], "O81": [4.68, 10.15, 7.27], "W83": [8.56, 2.63, 11.44], "W86": [4.97, 8.4, 6.72], "W87": [11.71, 5.18, 9.17], "W88": [2.3, 1.37, 4.73], "W90": [6.88, 0.36, 0.74], "W92": [4.56, 7.14, 10.13], "W93": [9.2, 7.63, 12.68], "W94": [9.43, -0.39, 12.97], "W96": [3.36, 1.13, 1.08], "W97": [1.6, 9.22, 3.34], "W101": [2.06, 4.49, 8.79], "W102": [8.02, 5.83, 9.59], "W107": [7.1, 0.23, 9.19], "Mo108": [8.23, 7.95, 6.57]}}, {"charge": "0", "unpaired_electrons": 0, "lowest_of_the_charges_tried_at_fermi_levels": "above 1.04 eV and below 3.15 eV", "formation_energy_in_r2scan_ev": 0.7, "bonds_of_the_added_Mo": "O at 1.65, O at 1.78, O at 1.94, O at 1.95, O at 1.99, O at 2.52 Å", "other_minima": [{"uncorrected_energy_over_this_in_hse06_ev": 0.13, "unpaired_electrons": 0}], "unpaired_electrons_tried_in_either_method": [0], "starts": {"HSE06": 3, "r²SCAN": 8}, "largest_force_ev_per_angstrom": 0.028, "relaxed_positions_of_atoms_that_moved_over_0.15_angstrom": {"O1": [7.81, -0.91, 10.43], "O2": [1.53, 8.18, 4.78], "O3": [3.17, 4.29, 7.28], "O4": [10.67, 8.28, 13.03], "O6": [5.73, 1.01, 13.82], "O7": [8.33, 0.68, 8.24], "O12": [3.29, 1.08, 6.14], "O13": [3.75, 5.66, 9.59], "O14": [5.64, 3.75, 13.78], "O15": [8.16, 7.18, 8.4], "O17": [5.08, 8.54, 4.92], "O19": [-0.33, 6.62, 6.08], "O20": [3.29, 6.08, 12.34], "O21": [6.3, 6.09, 10.15], "O22": [7.68, 1.1, 1.97], "O24": [0.67, 9.7, 10.34], "O25": [-3.47, 6.69, 9.59], "O26": [6.03, 7.29, 2.55], "O27": [7.34, 4.71, 8.06], "O29": [2.85, 1.4, 2.75], "O35": [-1.28, 6.5, 11.57], "O40": [10.39, 0.01, 14.16], "O41": [6.97, 9.06, 6.93], "O42": [3.33, 7.76, 6.83], "O43": [6.29, 10.67, 12.76], "O44": [9.81, 5.71, 13.14], "O47": [7.28, 1.63, 10.58], "O50": [-0.92, 8.1, 9.08], "O51": [8.52, 9.16, 11.55], "O52": [9.68, 8.66, 6.48], "O53": [9.54, 0.9, 11.68], "O55": [5.18, 7.95, 8.78], "O56": [5.97, 6.78, 6.51], "O59": [8.06, 7.75, 13.88], "O61": [7.96, 2.82, 13.01], "O62": [5.1, 0.44, 1.4], "O63": [0.79, 3.49, 8.35], "O64": [4.22, 2.72, 0.74], "O65": [1.48, 6.12, 8.08], "O66": [1.81, 1.86, 0.19], "O67": [0.16, -0.6, 9.13], "O70": [-0.6, 0.85, 12.18], "O71": [8.63, 6.0, 6.2], "O73": [8.83, 6.66, 10.93], "O76": [7.68, 7.88, 4.68], "O77": [8.17, 3.27, 5.81], "O78": [8.09, 4.13, 10.54], "O79": [5.42, 4.08, 6.06], "O80": [12.19, 3.82, 8.37], "O81": [4.69, 10.11, 7.36], "W83": [8.56, 2.62, 11.45], "W86": [4.98, 8.38, 6.75], "W87": [11.65, 5.2, 9.17], "W90": [6.89, 0.34, 0.71], "W92": [4.57, 7.09, 10.17], "W93": [9.18, 7.58, 12.6], "W94": [9.39, -0.45, 12.88], "W96": [3.37, 1.11, 1.06], "W99": [7.34, 4.67, 6.17], "W101": [2.06, 4.48, 8.77], "W102": [7.95, 5.79, 9.54], "W107": [7.11, 0.17, 9.29], "Mo108": [8.24, 7.87, 6.54]}}, {"charge": "−1", "unpaired_electrons": 1, "carriers": "some trapped elsewhere in the film", "lowest_of_the_charges_tried_at_fermi_levels": "above 3.15 eV and below 3.29 eV", "formation_energy_in_r2scan_ev": 3.19, "correction_included_in_hse06_ev": 0.0, "bonds_of_the_added_Mo": "O at 1.65, O at 1.78, O at 1.95, O at 1.95, O at 1.98, O at 2.51 Å", "atoms_with_most_spin": [{"atom": "W96", "spin": 0.49, "from_the_added_atom_angstrom": 9.9, "bonds": "O at 1.79, O at 1.92, O at 1.94, O at 1.97, O at 1.98, O at 2.00 Å"}, {"atom": "W90", "spin": 0.12, "from_the_added_atom_angstrom": 8.1, "bonds": "O at 1.68, O at 1.86, O at 1.91, O at 1.96, O at 2.00, O at 2.33 Å"}, {"atom": "W106", "spin": 0.11, "from_the_added_atom_angstrom": 9.3, "bonds": "O at 1.78, O at 1.81, O at 1.82, O at 1.95, O at 2.06, O at 2.10 Å"}], "other_minima": [{"uncorrected_energy_over_this_in_hse06_ev": 0.59, "unpaired_electrons": 1, "carriers": "on or beside the defect"}], "unpaired_electrons_tried_in_either_method": [1], "starts": {"HSE06": 3, "r²SCAN": 8}, "largest_force_ev_per_angstrom": 0.035, "relaxed_positions_of_atoms_that_moved_over_0.15_angstrom": {"O1": [7.84, -0.87, 10.35], "O2": [1.54, 8.19, 4.78], "O3": [3.19, 4.32, 7.28], "O4": [10.71, 8.27, 13.0], "O7": [8.3, 0.71, 8.15], "O12": [3.31, 1.07, 6.13], "O13": [3.77, 5.66, 9.58], "O14": [5.66, 3.69, 13.96], "O15": [8.18, 7.21, 8.34], "O16": [6.89, 5.38, 4.37], "O17": [5.06, 8.55, 4.91], "O19": [-0.33, 6.65, 6.08], "O20": [3.25, 6.18, 12.29], "O21": [6.31, 6.11, 10.08], "O22": [7.72, 1.05, 2.0], "O24": [0.66, 9.69, 10.35], "O25": [-3.44, 6.74, 9.57], "O26": [5.97, 7.31, 2.52], "O27": [7.37, 4.73, 8.0], "O29": [2.85, 1.4, 2.77], "O35": [-1.26, 6.51, 11.55], "O40": [10.4, 0.05, 14.21], "O41": [6.97, 9.09, 6.88], "O42": [3.34, 7.76, 6.83], "O43": [6.32, 10.66, 12.78], "O44": [9.79, 5.71, 13.08], "O47": [7.33, 1.67, 10.52], "O50": [-0.88, 8.09, 9.07], "O51": [8.55, 9.2, 11.57], "O52": [9.68, 8.69, 6.4], "O53": [9.52, 0.93, 11.72], "O55": [5.19, 7.98, 8.76], "O56": [5.98, 6.8, 6.48], "O59": [8.11, 7.77, 13.88], "O61": [7.95, 2.9, 12.96], "O63": [0.81, 3.49, 8.33], "O64": [4.21, 2.74, 0.69], "O65": [1.49, 6.13, 8.07], "O66": [1.78, 1.86, 0.15], "O67": [0.16, -0.62, 9.13], "O70": [-0.64, 0.92, 12.17], "O71": [8.63, 6.03, 6.13], "O73": [8.82, 6.71, 10.89], "O76": [7.65, 7.91, 4.63], "O77": [8.18, 3.3, 5.75], "O78": [8.11, 4.17, 10.49], "O79": [5.43, 4.09, 6.03], "O80": [12.2, 3.82, 8.36], "O81": [4.69, 10.14, 7.33], "W83": [8.58, 2.66, 11.43], "W84": [4.69, 2.42, 13.49], "W86": [4.98, 8.4, 6.74], "W87": [11.68, 5.21, 9.15], "W90": [6.88, 0.33, 0.75], "W92": [4.55, 7.12, 10.15], "W93": [9.19, 7.61, 12.58], "W94": [9.42, -0.42, 12.93], "W96": [3.35, 1.06, 1.08], "W98": [6.09, 7.05, 4.17], "W99": [7.34, 4.69, 6.13], "W101": [2.08, 4.49, 8.78], "W102": [7.96, 5.82, 9.5], "W107": [7.12, 0.21, 9.24], "Mo108": [8.23, 7.9, 6.49]}}, {"charge": "−2", "unpaired_electrons": 2, "carriers": "some trapped elsewhere in the film", "lowest_of_the_charges_tried_at_fermi_levels": "above 3.29 eV", "formation_energy_in_r2scan_ev": 5.77, "correction_included_in_hse06_ev": -0.05, "bonds_of_the_added_Mo": "O at 1.65, O at 1.78, O at 1.91, O at 1.93, O at 2.01, O at 2.49 Å", "atoms_with_most_spin": [{"atom": "W101", "spin": 0.62, "from_the_added_atom_angstrom": 7.4, "bonds": "O at 1.67, O at 1.96, O at 1.99, O at 2.00, O at 2.04, O at 2.22 Å"}, {"atom": "W96", "spin": 0.46, "from_the_added_atom_angstrom": 9.9, "bonds": "O at 1.79, O at 1.92, O at 1.94, O at 1.96, O at 1.97, O at 1.99 Å"}, {"atom": "W106", "spin": 0.14, "from_the_added_atom_angstrom": 9.4, "bonds": "O at 1.78, O at 1.83, O at 1.83, O at 1.95, O at 2.04, O at 2.07 Å"}, {"atom": "W90", "spin": 0.12, "from_the_added_atom_angstrom": 8.0, "bonds": "O at 1.68, O at 1.86, O at 1.90, O at 1.95, O at 2.00, O at 2.32 Å"}], "other_minima": [{"uncorrected_energy_over_this_in_hse06_ev": 0.27, "unpaired_electrons": 0}, {"uncorrected_energy_over_this_in_hse06_ev": 0.32, "unpaired_electrons": 2}], "unpaired_electrons_tried_in_either_method": [0, 2], "starts": {"HSE06": 4, "r²SCAN": 12}, "largest_force_ev_per_angstrom": 0.034, "relaxed_positions_of_atoms_that_moved_over_0.15_angstrom": {"O1": [7.83, -0.88, 10.45], "O3": [3.25, 4.33, 7.21], "O4": [10.68, 8.26, 12.91], "O7": [8.3, 0.72, 8.25], "O11": [12.05, 4.46, -0.23], "O12": [3.23, 1.1, 6.15], "O13": [3.74, 5.62, 9.6], "O14": [5.66, 3.67, 13.97], "O15": [8.15, 7.2, 8.34], "O16": [6.92, 5.46, 4.31], "O17": [5.06, 8.62, 4.94], "O19": [-0.34, 6.66, 6.05], "O20": [3.24, 6.17, 12.3], "O21": [6.3, 6.06, 10.06], "O22": [7.74, 1.03, 1.95], "O24": [0.67, 9.66, 10.34], "O25": [-3.46, 6.74, 9.53], "O26": [5.94, 7.42, 2.52], "O27": [7.37, 4.71, 7.95], "O29": [2.87, 1.39, 2.78], "O35": [-1.31, 6.57, 11.56], "O40": [10.35, -0.05, 14.14], "O41": [6.96, 9.1, 6.94], "O42": [3.33, 7.78, 6.82], "O43": [6.28, 10.62, 12.71], "O44": [9.75, 5.71, 13.09], "O47": [7.29, 1.65, 10.61], "O50": [-0.89, 8.09, 9.05], "O51": [8.52, 9.16, 11.47], "O52": [9.66, 8.71, 6.41], "O53": [9.53, 0.94, 11.7], "O55": [5.17, 7.95, 8.77], "O56": [5.98, 6.83, 6.48], "O59": [8.08, 7.79, 13.82], "O61": [7.98, 2.95, 12.98], "O63": [0.78, 3.47, 8.31], "O64": [4.2, 2.72, 0.69], "O65": [1.49, 6.15, 8.0], "O66": [1.77, 1.81, 0.17], "O67": [0.15, -0.63, 9.12], "O68": [4.61, 2.2, 11.62], "O70": [-0.64, 0.9, 12.17], "O71": [8.61, 6.06, 6.12], "O73": [8.8, 6.65, 10.87], "O76": [7.62, 7.97, 4.65], "O77": [8.17, 3.33, 5.66], "O78": [8.11, 4.12, 10.44], "O79": [5.45, 4.14, 5.94], "O80": [12.2, 3.81, 8.4], "O81": [4.68, 10.13, 7.4], "W83": [8.58, 2.66, 11.44], "W84": [4.67, 2.41, 13.48], "W85": [-2.22, 6.13, 13.31], "W86": [4.98, 8.41, 6.76], "W87": [11.66, 5.22, 9.16], "W90": [6.87, 0.3, 0.71], "W92": [4.54, 7.08, 10.15], "W93": [9.16, 7.59, 12.52], "W94": [9.37, -0.47, 12.84], "W96": [3.35, 1.02, 1.09], "W98": [6.04, 7.09, 4.16], "W99": [7.32, 4.71, 6.07], "W101": [2.07, 4.41, 8.78], "W102": [7.94, 5.79, 9.45], "W107": [7.11, 0.19, 9.32], "Mo108": [8.21, 7.92, 6.47]}}, {"charge": "−3", "unpaired_electrons": 1, "carriers": "some trapped elsewhere in the film", "formation_energy_in_r2scan_ev": 8.58, "correction_included_in_hse06_ev": -0.06, "bonds_of_the_added_Mo": "O at 1.66, O at 1.78, O at 1.92, O at 1.94, O at 1.99, O at 2.48 Å", "atoms_with_most_spin": [{"atom": "W101", "spin": 0.62, "from_the_added_atom_angstrom": 7.4, "bonds": "O at 1.67, O at 1.96, O at 1.99, O at 2.00, O at 2.04, O at 2.20 Å"}], "trapped_pairs": [{"what": "a pair of electrons", "mainly_on": [{"atom": "W106", "share": 0.2, "from_the_added_atom_angstrom": 9.4, "bonds": "O at 1.78, O at 1.88, O at 1.90, O at 1.93, O at 2.05, O at 2.06 Å"}, {"atom": "W96", "share": 0.18, "from_the_added_atom_angstrom": 9.8, "bonds": "O at 1.80, O at 1.88, O at 1.88, O at 1.98, O at 1.99, O at 2.02 Å"}, {"atom": "W90", "share": 0.11, "from_the_added_atom_angstrom": 7.9, "bonds": "O at 1.68, O at 1.88, O at 1.89, O at 1.98, O at 2.01, O at 2.38 Å"}, {"atom": "W104", "share": 0.1, "from_the_added_atom_angstrom": 7.8, "bonds": "O at 1.67, O at 1.86, O at 1.89, O at 1.97, O at 2.11, O at 2.31 Å"}]}], "other_minima": [{"uncorrected_energy_over_this_in_hse06_ev": 0.12, "unpaired_electrons": 3}, {"uncorrected_energy_over_this_in_hse06_ev": 0.14, "unpaired_electrons": 1}, {"uncorrected_energy_over_this_in_hse06_ev": 0.24, "unpaired_electrons": 3}], "unpaired_electrons_tried_in_either_method": [1, 3], "starts": {"HSE06": 5, "r²SCAN": 13}, "largest_force_ev_per_angstrom": 0.036, "relaxed_positions_of_atoms_that_moved_over_0.15_angstrom": {"O1": [7.84, -0.85, 10.33], "O2": [1.51, 8.25, 4.77], "O3": [3.24, 4.35, 7.22], "O4": [10.69, 8.26, 12.9], "O7": [8.27, 0.74, 8.11], "O10": [-0.69, 13.14, 4.28], "O11": [11.93, 4.46, -0.22], "O12": [3.21, 1.12, 6.14], "O13": [3.72, 5.63, 9.6], "O14": [5.65, 3.63, 14.07], "O15": [8.15, 7.23, 8.29], "O16": [6.89, 5.48, 4.29], "O17": [5.03, 8.63, 4.92], "O19": [-0.36, 6.68, 6.06], "O20": [3.21, 6.19, 12.28], "O21": [6.27, 6.08, 9.98], "O22": [7.73, 1.0, 2.03], "O24": [0.64, 9.68, 10.35], "O25": [-3.45, 6.8, 9.53], "O26": [5.88, 7.43, 2.5], "O27": [7.38, 4.74, 7.91], "O29": [2.87, 1.41, 2.8], "O35": [-1.32, 6.58, 11.56], "O40": [10.41, 0.04, 14.21], "O41": [6.94, 9.13, 6.89], "O42": [3.31, 7.79, 6.8], "O43": [6.33, 10.65, 12.78], "O44": [9.69, 5.74, 13.03], "O47": [7.36, 1.71, 10.49], "O48": [0.53, 10.74, 3.49], "O50": [-0.87, 8.08, 9.05], "O51": [8.55, 9.23, 11.51], "O52": [9.64, 8.75, 6.34], "O53": [9.5, 0.97, 11.73], "O55": [5.15, 7.99, 8.74], "O56": [5.97, 6.85, 6.45], "O59": [8.1, 7.85, 13.84], "O61": [7.95, 2.99, 12.93], "O63": [0.78, 3.48, 8.3], "O64": [4.16, 2.72, 0.67], "O65": [1.47, 6.16, 8.01], "O66": [1.75, 1.76, 0.19], "O67": [0.13, -0.64, 9.13], "O68": [4.62, 2.18, 11.64], "O70": [-0.65, 0.91, 12.18], "O71": [8.6, 6.09, 6.06], "O73": [8.74, 6.75, 10.84], "O75": [3.17, 9.83, 3.13], "O76": [7.59, 7.99, 4.61], "O77": [8.16, 3.36, 5.62], "O78": [8.11, 4.19, 10.42], "O79": [5.44, 4.16, 5.93], "O80": [12.16, 3.8, 8.4], "O81": [4.65, 10.17, 7.34], "W83": [8.6, 2.72, 11.41], "W84": [4.68, 2.38, 13.53], "W85": [-2.23, 6.17, 13.34], "W86": [4.95, 8.43, 6.75], "W87": [11.66, 5.23, 9.16], "W90": [6.89, 0.29, 0.76], "W92": [4.5, 7.11, 10.13], "W93": [9.16, 7.62, 12.53], "W94": [9.42, -0.4, 12.92], "W96": [3.35, 0.95, 1.12], "W97": [1.6, 9.26, 3.32], "W98": [6.01, 7.11, 4.14], "W99": [7.31, 4.74, 6.04], "W101": [2.07, 4.42, 8.79], "W102": [7.93, 5.84, 9.43], "W106": [1.47, 8.61, -0.11], "W107": [7.11, 0.25, 9.23], "Mo108": [8.19, 7.95, 6.43]}}]}